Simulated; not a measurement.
{"formula": "HfO2", "space_group": "P2_1/c", "property": "point defect", "of": {"defect": "N on O's site", "site": ["O", "4e", 0.4302, 0.1667, 0.6556]}, "method": {"name": "r²SCAN supercell at one k-point, searched from several starting structures in PBEsol, relaxed in VASP, given its energies by single points in our DFT code, corrected for its size, and set against HSE06's band edges, with VASP's changes of energy in a larger supercell of 144 atoms", "program": "VASP 6.6.1 for the supercells' structures, with our DFT code for their energies, our DFT code for the band edges and the permittivity, and pydefect 0.10.1 for the correction", "known_error": "Twenty-four acceptors' levels were 0.26 eV from measured ones on average, and mostly too deep; formation energies were 0.5 eV off for Schottky and Frenkel pairs, nearly all in halides, and a like calculation of neutral oxygen vacancies was 0.8 eV off; those tests had no larger supercell, with which 21 acceptors' error fell from 0.22 to 0.16 eV. All those tests but the oxygen vacancies' had VASP's energies for the supercells, and not our DFT code's. The cells weren't relaxed again in our DFT code, which would usually change the energies only slightly. A capture's relaxation and emission peak are more sensitive to that."}, "notes": ["The remaining notes are on the crystal's structure and ground state.", "The gap in r²SCAN is typically 20 to 30% too narrow, by our tests."], "caution": "Some of these results are doubtful; see the notes after them.", "structure": {"cell": {"a": 5.115, "b": 5.181, "c": 5.296, "beta": 99.48}, "sites": [["Hf", "4e", 0.2238, 0.0419, 0.2918], ["O", "4e", 0.0519, 0.7424, 0.5216], ["O", "4e", 0.4302, 0.1667, 0.6556]], "relaxed_in": "r²SCAN", "starting_structure": "a measured one from the Crystallography Open Database"}, "values": {"host_band_gap_eV": 5.69, "stable_charges": null, "transition_levels": [{"charges": "+3/+2", "above_valence_band_eV": 1.1, "below_conduction_band_eV": 4.59}, {"charges": "+2/+1", "above_valence_band_eV": null, "below_conduction_band_eV": null}, {"charges": "+1/0", "above_valence_band_eV": null, "below_conduction_band_eV": null}, {"charges": "0/-1", "above_valence_band_eV": 2.1, "below_conduction_band_eV": 3.59}], "formation_energy_with_fermi_level_at_valence_band_top_eV": {"+3": -1.96, "+2": -0.86, "+1": null, "0": 2.42, "-1": 4.52}, "formation_energy_with_fermi_level_in_mid_gap_eV": 1.68, "growth_for_these_energies": {"favours_the_defect": "most", "chemical_potentials_from_elements_at_0_K_eV": {"N": -1.03, "O": -4.12}, "in_equilibrium_with": ["N₂ gas at 1000 K and 1 bar", "solid Hf₃O₃N₂ from our own calculations"]}, "unpaired_electrons": {"+3": 0, "+2": 1, "+1": 0, "0": 1, "-1": 0}, "capture_of_a_carrier": {"charge_before": 0, "captures": "electron", "zero_phonon_line_eV": 3.59, "relaxation_energy_eV": null, "mean_phonon_energy_meV": null, "huang_rhys_factor": null, "classical_barrier_to_nonradiative_capture_eV": null, "emission_peak_if_radiative_eV": null, "emission_width_at_300_K_eV": null}}, "ground_state": {"method": "r²SCAN", "program": "our DFT code", "energy_above_hull_meV_per_atom": 0, "magnetic_order": "none"}, "notes_on_the_results": {"notes": ["Charges from +3 to −1 were calculated, in a supercell of 72 atoms whose images lie 9.5 Å apart. There, at one mean-value k-point, away from Γ, VASP relaxed 71 defect structures with PBEsol, and then, with r²SCAN, the best at each charge that the defect held. A relaxation stops, often at its first step in the second functional, once it is predicted to gain under 4 meV more in the first or 8 meV in the second, and that gain is counted. One that runs out of steps may have up to 50 meV left. The size correction (after Kumagai and Oba) uses a static permittivity of 15 to 20 by axis. Each of two sites of O had its own search through the charges. The numbers here are for the site O2, on which the defect costs least in r²SCAN, to within 0.05 eV, at a charge of +2.", "Aligned by the mean electrostatic potential, HSE06's valence-band top lies 0.69 eV below r²SCAN's, and its conduction-band bottom 0.45 eV above r²SCAN's, whose gap is 4.55 eV with the supercell's settings. These values leave out spin–orbit coupling, which hardly changes the ground state's gap. Unless it is said below, a deep level stays put while those edges move, so its depth changes by that edge's shift.", "The formation energies and levels are from single points in our DFT code with r²SCAN, at the same k-point, on the structures that VASP relaxed: the perfect cell's and the defect's at charges of +3, +2, +1, 0 and −1. The elements' energies are our DFT code's too, as the chemical potentials are. The structures, the spins, the orbitals that decide which states count, the changes in the larger supercell and the relaxation that follows a capture are VASP's. So are r²SCAN's own gap and band edges above. Any other structure's energy is VASP's, plus the two codes' difference at the nearest of those charges.", "With r²SCAN, VASP also relaxed the states that are stable or nearly so in a larger supercell, of 144 atoms whose images lie 12.4 Å apart, and corrected them likewise. That changed their energies by +0.02 eV at +3, +0.04 eV at +2, +0.05 eV at +1, +0.01 eV at 0 and 0.00 eV at −1. The results include those changes, while the structures, the relaxation that follows a capture and any other state's energy are the first cell's. Counting from the valence-band top, the first cell alone gave (+3/+2) at 1.08 eV; (+2/0) at 1.66 eV; (0/−1) at 2.10 eV. Not all of that is settled.", "At a charge of −1, it has 3 Hf at 1.99 to 2.07 Å, where O had 3 Hf at 2.04 to 2.14 Å. At a charge of 0, with one unpaired electron and 70% of the atoms' spin on one N, it has 3 Hf at 2.09 to 2.17 Å, where O had 3 Hf at 2.04 to 2.14 Å. At a charge of +2, with one unpaired electron and 69% of the atoms' spin on one N, it has 1 O at 1.40 Å and 2 Hf at 2.14 to 2.22 Å, where O had 3 Hf at 2.04 to 2.14 Å, and lies 0.9 Å off the site. At a charge of +3, it has 2 O at 1.45 to 1.50 Å and 1 Hf at 2.21 Å, where O had 3 Hf at 2.04 to 2.14 Å, and lies 0.9 Å off the site, and one O atom has moved 1.0 Å towards the defect's site.", "At a charge of +1 it or the atoms near it can rearrange, but the best such structure that was found misses being stable by 0.15 eV where it comes nearest: it has 1 O at 1.51 Å and 3 Hf at 2.14 to 2.20 Å, where O had 3 Hf at 2.04 to 2.14 Å, and lies 0.5 Å off the site, and one O atom has moved 0.9 Å towards the defect's site.", "At a charge of 0 the defect can capture an electron from the conduction-band bottom, which frees 3.59 eV. The energy that the atoms then give to phonons is too sensitive to the small forces that were left on the initial structure, so it isn't given, and nor is what follows from it. Any error in HSE06's gap passes into these energies.", "The levels on the other site are only for information, and are from r²SCAN's energies in the first supercell, counted from HSE06's valence-band top. On O1 it costs 0.52 eV less in mid-gap, and has (+3/+1) at 1.34 eV; (+1/0) at 1.36 eV; (0/−1) at 1.48 eV.", "The closed shell at a charge of +1 came out unstable beside a stable open one, from whose structure it wasn't started. So a lower form or spin of it may have been missed, and its energy and levels aren't settled.", "These numbers aren't settled, and are only for information. The charges that came out stable are +3, +2, 0 and −1. With the Fermi level at the valence-band top, the formation energy came out at 0.93 eV at a charge of +1. Counted from the valence-band top, the runs put the level (+2/0) at 1.64 eV.", "N₂ and O₂ are taken as no richer than at 1000 K and 1 bar, and all else is at 0 K. With the Fermi level less than 0.65 eV above the valence-band top, or less than 1.16 eV below the conduction-band bottom, its energy is below zero, so it would form until it had pushed the Fermi level back.", "No charge more positive than +3 was calculated, though it may reach one, so a level may be missing, and the formation energy too high. Only the nearest neighbours are listed, so longer bonds may be left out. An element's sites are numbered in the order in which the structure lists them. HSE06 often makes so wide a gap too narrow, by a few tenths of an eV or, in the widest, by over 2 eV, so levels may lie further from one edge or both than is given, and one just inside the true gap may be missed. The edges' error also passes into the formation energies of charged states, and of those with a shallow or localised carrier."]}, "run_times": {"this_property": ["Our DFT code, r²SCAN single point, 7 runs: from 15 s (12 atoms, 72 k-points) to 2.5 min (72 atoms, 1 k-point, spin-polarised, charged cell) on 4 vCPUs (Intel Xeon), summing to 8.1 min.", "Our DFT code, HSE06 single point with band energies (12 atoms, 40 k-points, bands at 5 k-points): 63 s on 16 vCPUs (Intel Xeon).", "Our DFT code, r²SCAN single point with band energies (12 atoms, 126 k-points, bands at 4 k-points): 15 s on 4 vCPUs (Intel Xeon).", "Our DFT code, r²SCAN DFPT Γ-point phonons, permittivity and Born charges with their ground state (12 atoms, 72 k-points, further k-points of its own for the field's response): 29 s on 16 vCPUs (Intel Xeon).", "pydefect, finite-size charge corrections, 78 runs: 2 to 4 s each on 4 vCPUs, summing to 3.0 min.", "Its runs, timed or not, include those on the perfect crystal, and any on an element, but not those behind its hull of competing phases."]}}